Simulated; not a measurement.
{"property": "core-level binding energies and their shifts (XPS)", "surface": "hydroxylated monoclinic HfO₂(-111), with 2.3 terminal OH, 2.3 bridging OH and 2.3 H₂O per nm²", "species": "H2S (hydrogen sulfide), after a reaction on the surface. It is split into SH (bonded to the surface's Hf) and H (bonded to the surface's O). Within the adsorbate 1 S–H bond opened.", "structure_from": "r²SCAN+rVV10 in our DFT code relaxed it, after a search with a learned potential. That search was for the whole adsorbate and met this product on the way, so other products may lie lower, and the barrier to it wasn't calculated. In that functional it lies at -0.81 eV from the clean slab and the free adsorbate.", "series": ["Core levels of the products of the adsorption of the hydrides of Si, P, S and Cl on hydroxylated monoclinic HfO₂(-111), with 2.3 terminal OH, 2.3 bridging OH and 2.3 H₂O per nm², changing the element", "Core levels of the products of the adsorption of H2S on monoclinic HfO₂(-111), changing how the surface is ended"], "slab": "The slab was cut from the bulk crystal, with 3 trilayers, of which the lowest is held. Water was partly split on it, at places that were sought with the learned potential PET-MAD and ranked in r²SCAN+rVV10. Its back has the same ending, which is held too. Here its cell has 26 H, 84 O, 36 Hf and S in all, on 1.31 nm², which makes 0.76 of the added species per nm².", "definition": "A binding energy is the energy that takes one electron out of that atom's core shell, with the other electrons relaxed and the nuclei held, as in the main line of an X-ray photoelectron spectrum (XPS). It counts from the clean face's vacuum level, with the substrate's own lines held where they are on the clean face, as spectra are aligned in practice. A measured spectrum counts from the sample's Fermi level, and so lies several eV lower, so it's the distances between the lines here, the substrate's included, that compare with one. A shift is this line less the other, so that a positive one is a higher binding energy. Its initial-state part is the change in the depth of the shell's Kohn–Sham level without a hole, and its final-state part is the rest, which is negative where the hole is better screened. Satellites, multiplets and vibrations are left out.", "method": "Plane-wave PAW DFT in VASP 6.6.1, in r²SCAN, HSE06 and PBEsol, all on that one structure, with a cutoff of 450 eV, real-space projectors, Gaussian smearing of 0.05 eV, the Γ point, and the Coulomb kernel cut off across the vacuum. The PAW files are H, O, Hf_sv_GW and S_GW. Each energy is the difference of two self-consistent total energies, with and without the hole (ΔSCF). The hole is spherical and has no spin, and the rest of the core is frozen. The runs have no spin. The electron leaves the slab. Our own classical correction turns the thin slab, with a hole in every cell, into a thick solid with one hole. It treats the hole as a charge in a layered dielectric (after Komsa and Pasquarello, Phys. Rev. Lett. 110, 095505, 2013), whose permittivity is the slab's own answer to a field in r²SCAN. With a hole the bands' fillings are held, with few or no empty bands, so VASP's warnings of too few bands and of their order are expected. The energy is minimised until a step gains under 3 meV, or for at most 16 steps (twice, if those still gain over 30), in PBEsol from the ground state's orbitals, and then in each other functional from the last one's. That aims at the state which grows out of the ground state, though where the hole pulls an empty level down, electrons can drift into it. Charges are Bader's, from critic2, and count the hole's own. They're only a rough guide to a shift, since a hole makes its atom's basin swell, and the border between two atoms of one element moves easily. So a species' gain of Bader electrons overstates what the hole draws from the slab, most of all where its atom is bonded to the surface. A bond here is a distance within about 0.4 Å of the sum of two covalent radii.", "scale": "The calculation gives only differences, so each functional is made to match one measured line of each element, which no shift depends on: S 2p3/2 at 170.2 eV in H2S gas (as given by Jolly, 1980); Hf 4f7/2 at 14.2 eV from the Fermi level in hafnium (as given by the X-Ray Data Booklet), with HSE06 made to match r²SCAN on HfCl4 gas instead; O 1s at 539.9 eV in H2O gas (as given by Ozaki et al., 2016). ", "known_errors": "Our lab check was on OH, water and small molecules on oxides, half of them on TiO₂. r²SCAN missed 14 measured shifts between two lines of one element in one sample by 0.30 eV on average, or 11% of their mean size (HSE06 by 0.31 eV and PBEsol by 0.29 eV), and by 1.1 at most, and had the right sign in 14 of the 14 of 0.2 eV or more. It missed 4 distances between lines of unlike elements by 0.34 eV on average, or 0.16% (HSE06 by 0.26 eV and PBEsol by 0.53 eV), and by 0.5 at most. That met our own marks. It had no case like this one, with such a species on this sort of substrate, so these values' errors may be larger. A transition metal's own line in a compound is less sure: r²SCAN missed 6 measured shifts of Ti, Cr, Fe and Co between gases by 0.45 eV on average, or 18% (HSE06 by 0.30 eV). The scale of Hf is set in a metallic crystal, and carries over to other materials less well. On such scales r²SCAN's binding energies of gases were off from measurements by -0.1 to +0.1 eV for Sn, -1.2 to -0.3 eV for Ti, -1.1 to -0.3 eV for Cr, +0.3 to +0.4 eV for Fe and +0.2 to +0.9 eV for Co (at most 0.3%), and no other element was tested. A distance between such a line and another element's has that error too, and shifts between like compounds should be surer. On the molecules by which we chose the PAW files, r²SCAN's shifts differed on average from those of all-electron PySCF, whose whole core relaxes, by 0.29 eV for S (6%; 6 molecules; 0.05 eV in the final-state part alone), 0.04 eV for Hf (2%; 3 molecules; 0.25 eV in the final-state part alone) and 0.03 eV for O (2%; 8 molecules; 0.05 eV in the final-state part alone). In tests on a few insulators and semiconductors, a line moved by 0.03 eV on average and 0.16 at most with the holes twice as far apart, at the same coverage (21 holes, in PBEsol); by 0.03 eV on average and 0.10 at most with a thicker slab (9 holes, in PBEsol); by 0.01 eV on average and 0.08 at most with a finer k-mesh (15 holes, in PBEsol); by 0.03 eV on average and 0.13 at most with a cutoff of 600 eV and exact projectors (9 holes, in r²SCAN). Between our thin slabs of one compound, the distance of the substrate's own lines from each other varies by up to about 0.4 eV (0.7 in SrTiO₃). No shift of a surface species from a free molecule was checked against measurements, and such a one also has the error of the face's vacuum level. The lines are for this coverage, and include the field of the species in the other cells. In three PBEsol tests outside metals, a quarter of the coverage moved a line by 0.14 to 0.37 eV, or 14 to 27% of the species' change to the vacuum level. A line also depends on its structure: bonds 0.02 Å shorter moved one molecule's Hf 4f by 0.22 eV.", "substrate": {"about": "Its own lines are of a hole on one atom near the clean slab's middle, which is only 5 Å under its outermost atoms, moved by their initial-state shifts to the mean of that element's atoms there.", "binding_energy_eV": {"Hf 4f7/2": {"r²SCAN": 20.85, "HSE06": 20.83, "PBEsol": 20.5}, "O 1s": {"r²SCAN": 534.74, "HSE06": 534.72, "PBEsol": 534.89}}, "standard_deviation_of_those_atoms'_levels_in_r²SCAN_eV": {"Hf": 0.04, "O": 0.27}, "electronic_permittivity_in_the_slab's_middle_in_r²SCAN": 4.5, "change_of_the_vacuum_level_from_the_clean_face's_in_r²SCAN_eV": 0.31}, "lines": [{"line": "S 2p3/2", "atom": "S1", "which_is": "S in SH, bonded to H, and to Hf of the surface", "atoms_like_it_with_itself": 1, "bond_lengths_ang": {"H": [1.34], "surface Hf": [2.67]}, "hydrogen_bonds": ["accepted from O, 2.07 Å from the H", "accepted from O, 2.56 Å from the H"], "height_over_the_clean_face's_outermost_heavy_atom_ang": 0.6, "binding_energy_eV": {"r²SCAN": 166.33, "HSE06": 166.34, "PBEsol": 166.4}, "shifts": [{"from": "free H2S's S bonded to 2 H", "eV": {"r²SCAN": -3.87, "HSE06": -3.86, "PBEsol": -3.8}, "initial-state_part_in_r²SCAN_eV": -1.53, "final-state_part_in_r²SCAN_eV": -2.34}], "in_r²SCAN": {"bader_charge_without_and_with_the_hole_e": [-0.62, -0.33], "species'_gain_of_bader_electrons_with_the_hole": 0.28, "correction_for_the_hole's_images_already_included_eV": 2.63}}, {"line": "Hf 4f7/2", "atom": "Hf2", "which_is": "surface Hf bonded to 6 O, and to S of the species", "atoms_like_it_with_itself": 1, "bond_lengths_ang": {"O": [2.02, 2.05, 2.12, 2.13, 2.16, 2.69], "species S": [2.67]}, "height_over_the_clean_face's_outermost_heavy_atom_ang": -1.9, "binding_energy_eV": {"r²SCAN": 21.0, "HSE06": 21.0, "PBEsol": 20.64}, "shifts": [{"from": "the substrate's own line", "eV": {"r²SCAN": 0.15, "HSE06": 0.17, "PBEsol": 0.14}, "initial-state_part_in_r²SCAN_eV": 0.11, "final-state_part_in_r²SCAN_eV": 0.04}], "in_r²SCAN": {"bader_charge_without_and_with_the_hole_e": [2.61, 2.71], "correction_for_the_hole's_images_already_included_eV": 2.38}}, {"line": "O 1s", "atom": "O3", "which_is": "surface O bonded to H and 3 Hf", "atoms_like_it_with_itself": 1, "bond_lengths_ang": {"H": [1.0], "Hf": [2.12, 2.17, 2.69]}, "hydrogen_bonds": ["donated to S, 2.07 Å from the H"], "height_over_the_clean_face's_outermost_heavy_atom_ang": -1.3, "binding_energy_eV": {"r²SCAN": 536.13, "HSE06": 536.14, "PBEsol": 536.16}, "shifts": [{"from": "the substrate's own line", "eV": {"r²SCAN": 1.39, "HSE06": 1.41, "PBEsol": 1.27}, "initial-state_part_in_r²SCAN_eV": 0.81, "final-state_part_in_r²SCAN_eV": 0.58}], "in_r²SCAN": {"bader_charge_without_and_with_the_hole_e": [-1.36, -0.9], "correction_for_the_hole's_images_already_included_eV": 2.42}}], "agreement_of_the_functionals": {"shifts_whose_sign_they_agree_on": 3, "shifts_whose_sign_they_disagree_on": 0, "their_mean_span": "0.08 eV, or 5% of the shifts' mean size"}, "clean_face's_top_atoms'_binding_energies_in_r²SCAN_eV": ["O bonded to 2 H and Hf, 0.0 Å deep: 537.98", "Hf bonded to 6 O, 2.1 Å deep: 21.13", "O bonded to H and Hf, 0.3 Å deep: 535.97", "O bonded to H and 2 Hf, 1.0 Å deep: 536.33", "Hf bonded to 7 O, 2.6 Å deep: 21.05", "O bonded to 3 Hf, 1.7 Å deep: 534.41", "O bonded to 4 Hf, 3.0 Å deep: 535.10", "O bonded to 3 Hf, 2.3 Å deep: 534.28"], "structure": {"about": "In Å, with z along the outward normal. The atoms with lines are numbered, and the rest of the species and the slab's nearest atoms follow.", "cell_ang": [[11.87, 0.0, 0.0], [-4.945, 11.033, 0.0], [0.0, 0.0, 23.0]], "atoms": ["S1 0.00 0.00 0.00", "Hf2 0.70 -0.11 -2.57", "O3 -0.65 2.13 -1.95", "H 1.01 0.77 0.45", "H -0.56 1.67 -1.07", "O 1.70 -0.92 -4.13", "O 1.82 1.59 -2.79", "O -1.06 0.15 -3.73", "Hf -2.28 1.90 -3.29", "O -0.31 -1.98 -2.44", "O 2.45 -0.99 -1.66", "Hf 0.80 3.48 -2.84", "O -1.26 3.85 -3.66", "H -1.90 -1.67 -0.37", "H 2.89 -0.47 -0.98", "H -2.85 3.50 -1.15", "H 2.32 2.93 -0.61", "O -3.38 2.81 -1.59", "O 1.48 3.50 -0.65", "O 3.60 2.06 -0.94", "H 1.01 -3.05 -0.45", "O -2.65 -1.75 -0.96", "Hf 3.44 -1.85 -3.31", "Hf -2.34 -1.54 -3.00", "O 0.82 3.09 -4.86", "O -3.46 0.31 -2.98", "O 0.34 5.48 -2.33"]}, "run_times": ["the ground state of a slab in VASP, in PBEsol and then r²SCAN and then HSE06, with its answer to a field (147 atoms): 3,407 s on 16 vCPUs (AMD EPYC).", "a core hole of a slab in VASP, in PBEsol and then r²SCAN and then HSE06, 3 runs (147 atoms): 1,914 to 3,003 s each on 16 vCPUs (AMD EPYC, Intel Xeon)."]}